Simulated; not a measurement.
{"formula": "Ba2PdCu", "space_group": "P2_1/m", "property": "electric field gradients and quadrupole couplings", "method": {"name": "r²SCAN", "program": "our DFT code", "known_error": "In our tests on 74 crystals, 83 quadrupole couplings of various elements lay typically 10% from the measured ones, and within 25% four times in five, though small ones can be far off."}, "notes": ["The gradients are for atoms at rest. Vzz is the tensor's principal value of largest size. A coupling is the size of eQVzz/h, for the isotope's tabulated quadrupole moment Q (Stone, IAEA, INDC(NDS)-0833, 2021). A site's number counts its element's sites in the structure's order.", "The gradient at Pd is what is left of large parts that cancel. In our repeats of gradients over 0.3 × 10²¹ V/m² that passed our other checks, our DFT code's and VASP's sizes differed by over a quarter at 3 of 36 sites of Pd and 12 of 55 of Pt."], "caution": "Some of these results are doubtful; see the notes after them.", "structure": {"cell": {"a": 6.488, "b": 4.602, "c": 9.05, "beta": 110.44}, "sites": [["Ba", "2e", 0.2236, 0.25, 0.4331], ["Ba", "2e", 0.2282, 0.25, 0.9297], ["Pd", "2e", 0.6082, 0.25, 0.2773], ["Cu", "2e", 0.6119, 0.25, 0.7775]], "relaxed_in": "r²SCAN", "starting_structure": "a guess, made by putting other elements into a known structure and scaling its cell"}, "values": {"sites": {"Ba1": {"Vzz_1e21_V_per_m2": -3.87, "asymmetry": 0.33, "isotope": "137Ba", "quadrupole_coupling_size_MHz": 22.1, "highest_NQR_line_MHz": 11.3}, "Ba2": {"Vzz_1e21_V_per_m2": -4.57, "asymmetry": 0.64, "isotope": "137Ba", "quadrupole_coupling_size_MHz": 26.1, "highest_NQR_line_MHz": 13.9}, "Pd": {"Vzz_1e21_V_per_m2": 6.36, "asymmetry": 0.56, "isotope": "105Pd", "quadrupole_coupling_size_MHz": 102, "highest_NQR_line_MHz": 28.9}, "Cu": {"Vzz_1e21_V_per_m2": 4.82, "asymmetry": 0.7, "Vzz_axis": "along c", "isotope": "63Cu", "quadrupole_coupling_size_MHz": 25.7, "highest_NQR_line_MHz": 13.8}}}, "ground_state": {"method": "r²SCAN", "program": "our DFT code", "energy_above_hull_meV_per_atom": 37, "magnetic_order": "none"}, "repeats": [{"of": "a calculation of field gradients", "report": ["Electric field gradients at Cu, by VASP in r²SCAN, for the crystal at rest. Vzz is the tensor's principal value of largest size, in 10²¹ V/m², and η its asymmetry. C_Q is the size of eQVzz/h, for ⁶³Cu, which has spin 3/2 and Q = −220 mb. Every atom is held where it was in our DFT code's calculation of the field gradients.", "Cu: Vzz = +4.71 along c and η = 0.71, so ⁶³Cu has C_Q = 25.1 MHz and its NQR line at 13.6 MHz.", "Vzz at other sites: Ba1 −3.72, Ba2 −4.39, Pd +6.36.", "In our tests in r²SCAN, gradients of over 10²¹ V/m² differed between the two codes by 2.5% in the median, and by 14% or more at one site in ten.", "The number of sites follows from the structure, which the repeat holds, so it isn't checked."]}], "notes_on_the_results": {"notes": ["By Löwdin's projections, Cu's d orbitals hold 9.79 electrons, and dxy + dx²−y² − (dxz + dyz)/2 − dz² is 0.00, with z along the axis of Vzz. These counts move charge from anions to cations, so they compare only between sites with like neighbours, and to about 0.03 electron. A positive imbalance makes Vzz more positive, but uneven p orbitals, which aren't counted, often outweigh it.", "At Ba1, Ba2 and Pd, a coarser mesh of k-points may change the gradient by up to a quarter, or by 0.04 × 10²¹ V/m² where it is small.", "The remaining notes are on the crystal's structure and ground state.", "Another structure of this formula, one from Alexandria in space group R3m, lies 28 meV per atom below the crystal."]}, "run_times": {"this_property": ["Our DFT code, r²SCAN single point with electric field gradients, 2 runs (8 atoms): 22 s (756 k-points) and 29 s (1,584 k-points) on 16 vCPUs (AMD EPYC).", "Our DFT code, r²SCAN single point (8 atoms, 336 k-points): 10 s on 16 vCPUs (AMD EPYC).", "Together these used 16 vCPU-minutes."]}}